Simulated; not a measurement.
{"material": "amorphous SiO₂/largely crystalline HfO₂ with an oxide layer of 75% Pa and 25% B", "family": "dipole layers between amorphous silica and largely crystalline hafnia", "design": {"dopant": "B", "codopant": "Pa", "share": 75}, "added_cations_1e14_per_cm2": {"B": 1.81, "Pa": 5.44}, "method": "Learned potentials made this structure. NEP89 quenched the two films, and PET-MAD relaxed them, and then, with every mass set to 25 u, melted the middle of the stack at 5000 K, held it at 3200 K for 4.5 ps, cooled it to 1400 K in 9 ps and then to 100 K, and relaxed it. r²SCAN at 500 eV (PAW, Γ point, dipole correction) then relaxed it for up to 12 steps, towards 0.12 eV/Å. Atoms tagged 0 stayed where the potentials put them, and those tagged 2 moved as one body. The undoped stacks' and crystalline oxides' values were calculated beforehand in the DFT code, with the same PAW files. A threshold shift is the vacuum step of a blank, which is the same stack with a layer of HfO₂, less this stack's.", "check_against_measurements": "This method missed its check: for six elements, differences between mean shifts were 0.32 V off, where 0.25 was allowed and predicting no change gives 0.44. That supports a large change's direction, and not its size. The other quantities are unchecked. No measured shift was compared for B. No measured shift was compared for Pa.", "limits": "There is no silicon channel, gate metal or fixed charge, and the layer was put at the interface by hand. The potentials have no explicit long-range electrostatics. PET-MAD's energies favour large dipoles more than r²SCAN's do, so it probably exaggerates differences between layers. The slab's free faces can set its gap. The melt's height is fixed by an assumed volume for each oxide, which the added thickness mostly repeats.", "note": "This is one small glass. Its step scatters from glass to glass by 0.6 to 1.2 V, depending on the layer, so only the mean of many is a prediction. A state's shares are as the DFT code divides it among the atoms, and another division would give other shares.", "zero_of_the_shifts": "The blank only adds HfO₂ to HfO₂, which should shift nothing, yet its vacuum step lies 0.26 ± 0.05 V from that of the stack with no layer, for an unknown cause. So the zero of these shifts is unsure by about that much, and those from the blank were mostly more negative than the measured ones. This layer's mean shift is negative from the blank and positive from the stack with no layer, so the calculation doesn't show which way it moves a threshold.", "threshold_shift_of_all_cells_V": {"mean": -0.244, "standard_error": 0.064, "cells": 126, "mean_from_the_stack_with_no_layer": 0.022}, "r2SCAN": {"vacuum_step_hafnia_less_silica_eV": 0.21, "slab_gap_eV": 2.468, "highest_filled_state_shares": {"O": 0.95, "Si": 0.0, "Hf": 0.05, "Pa": 0.0, "B": 0.0}, "lowest_empty_state_shares": {"O": 0.12, "Si": 0.0, "Hf": 0.01, "Pa": 0.86, "B": 0.0}, "threshold_shift_V": -2.064, "largest_force_left_eV_per_angstrom": 0.102, "dopants": {"B": {"effective_coordination_number": 2.99, "oxygen_bond_angstrom": 1.361, "share_of_its_oxygens_on_Si": 0.67, "share_of_its_oxygens_on_Hf": 0.33}, "Pa": {"effective_coordination_number": 5.1, "oxygen_bond_angstrom": 2.161, "share_of_its_oxygens_on_Si": 0.19, "share_of_its_oxygens_on_Hf": 0.69}}, "Si_O_Si_bridges": 43, "oxygens_on_one_Si": 10, "O_O_bonds": 0}, "structure_from_the_learned_potentials": {"cell_angstrom": [10.5, 10.5, 30.0], "elements": "O O O O O O O O O O Si O O Si O Si O Si Si Si O O Si O Si Si O O O O O O O O O Si Si Si Si O O O O Si Si Si Si O O O O O O Si O Si Si Si O Si Si O O O Si O O O O O O O Hf O O Hf O O O Hf Hf O Hf O Hf Hf Hf Hf O Hf O O Hf O O O Hf Hf Hf O O O O O O O O O O O O Hf Hf O Hf Hf O O O Hf O O Hf O O O O O Hf O O O O O O Hf O O Hf O O O O Hf Pa O B O O O O O Pa O O Pa O O Pa Pa O O O Pa B O O O O O", "tags": "00000010100110011001011100111000000101111111001101010010101110101011111111121122221111221121212211222221111222121122121111112121212212212211222211111111111111111111111111", "positions_angstrom": [[5.554, 1.892, 6.473], [6.562, 4.452, 5.965], [10.26, 9.547, 7.911], [0.335, 1.472, 9.03], [4.855, 10.169, 7.838], [3.696, 0.195, 5.497], [6.639, 1.675, 13.445], [0.95, 10.071, 5.584], [0.766, 8.41, 12.632], [6.982, 8.707, 7.939], [5.445, 3.518, 6.768], [6.554, 9.655, 18.476], [5.178, 10.259, 12.407], [2.313, 3.588, 6.401], [0.058, 5.784, 8.176], [3.586, 7.249, 9.94], [0.003, 3.772, 12.595], [0.138, 5.9, 6.562], [1.889, 1.726, 8.633], [4.964, 4.738, 14.623], [4.656, 7.613, 8.743], [2.164, 6.895, 9.309], [0.129, 6.998, 12.194], [7.932, 3.41, 9.612], [2.177, 0.62, 5.957], [10.296, 10.442, 9.239], [4.645, 2.282, 11.829], [0.367, 0.409, 13.239], [9.013, 2.174, 11.712], [8.821, 9.131, 5.88], [3.919, 3.954, 6.31], [5.776, 3.847, 8.358], [0.394, 7.495, 6.212], [2.238, 0.575, 7.566], [6.264, 9.827, 5.697], [5.146, 8.933, 11.515], [7.304, 8.705, 6.325], [3.087, 2.167, 11.512], [0.759, 6.099, 9.558], [4.819, 1.413, 15.327], [8.763, 0.576, 9.577], [6.549, 5.462, 10.56], [3.65, 8.516, 10.989], [1.217, 4.466, 11.823], [7.601, 5.665, 6.408], [6.919, 4.729, 9.162], [8.171, 1.928, 10.318], [4.968, 5.958, 15.687], [7.612, 5.646, 8.03], [4.089, 5.993, 10.852], [9.173, 5.46, 5.961], [5.828, 7.561, 12.14], [2.057, 3.175, 7.949], [10.387, 9.056, 6.368], [0.476, 9.875, 10.572], [5.102, 0.3, 6.354], [5.485, 5.993, 11.684], [5.566, 8.991, 8.704], [0.942, 4.649, 10.243], [0.012, 9.731, 12.121], [5.816, 1.233, 12.11], [7.103, 7.134, 5.871], [5.467, 5.219, 13.099], [1.957, 2.213, 5.535], [6.238, 2.102, 14.999], [1.336, 4.87, 6.051], [6.746, 1.367, 10.832], [4.894, 4.414, 20.558], [2.556, 3.625, 11.896], [10.366, 6.991, 10.567], [2.803, 1.698, 9.984], [5.974, 9.349, 10.197], [8.081, 8.273, 18.92], [9.213, 6.718, 12.875], [6.528, 4.281, 18.621], [1.242, 7.184, 22.97], [9.935, 9.179, 18.474], [8.254, 1.681, 20.879], [8.241, 5.819, 24.446], [9.992, 4.519, 24.075], [4.744, 1.935, 22.973], [4.744, 5.816, 24.442], [3.042, 2.441, 15.852], [9.156, 6.425, 18.455], [10.048, 0.181, 20.288], [10.075, 2.642, 15.983], [6.49, 9.768, 24.072], [6.494, 4.523, 24.073], [1.122, 1.63, 20.86], [6.402, 5.714, 20.393], [6.49, 8.296, 22.68], [9.761, 1.592, 18.814], [1.241, 1.934, 22.975], [2.749, 3.649, 19.662], [1.24, 8.624, 24.496], [8.239, 0.566, 24.45], [3.137, 5.601, 20.333], [3.562, 7.181, 16.873], [9.989, 9.77, 24.073], [2.992, 3.045, 22.689], [9.992, 3.046, 22.687], [8.238, 8.625, 24.492], [4.745, 3.376, 24.5], [8.14, 4.523, 20.568], [8.225, 7.099, 20.767], [1.251, 6.452, 20.696], [2.68, 0.318, 16.221], [4.738, 0.566, 24.445], [9.992, 8.295, 22.683], [2.991, 8.297, 22.683], [6.997, 9.308, 14.286], [8.241, 7.184, 22.968], [8.307, 2.965, 19.26], [4.685, 6.882, 20.882], [4.74, 7.184, 22.969], [2.993, 4.519, 24.075], [1.505, 0.497, 18.642], [1.242, 5.815, 24.444], [3.236, 8.89, 18.154], [4.809, 2.94, 19.176], [1.285, 2.958, 16.966], [7.371, 1.345, 15.857], [9.849, 5.774, 20.304], [6.602, 1.824, 18.908], [8.242, 3.376, 24.5], [1.781, 7.785, 16.251], [9.989, 5.767, 22.488], [8.246, 9.683, 20.42], [8.242, 1.933, 22.975], [4.825, 8.588, 16.074], [1.241, 3.373, 24.503], [2.984, 0.518, 22.489], [8.774, 3.588, 17.199], [2.992, 5.768, 22.489], [9.987, 0.517, 22.49], [1.178, 2.616, 19.074], [4.741, 8.624, 24.496], [6.489, 0.518, 22.489], [6.512, 0.37, 20.348], [4.836, 1.693, 20.875], [1.238, 0.565, 24.447], [6.493, 5.768, 22.486], [6.494, 3.046, 22.686], [2.99, 9.771, 24.074], [7.893, 7.426, 14.412], [4.108, 0.893, 18.647], [1.429, 1.27, 13.476], [7.582, 7.63, 16.549], [1.319, 5.927, 12.501], [6.19, 3.722, 15.125], [3.366, 6.102, 18.436], [4.079, 3.159, 17.324], [1.1, 9.608, 17.081], [4.905, 9.574, 20.634], [3.599, 3.914, 14.586], [4.883, 10.24, 17.14], [8.398, 5.555, 15.221], [9.205, 2.548, 14.075], [8.609, 0.156, 14.383], [7.504, 5.542, 17.146], [10.353, 4.028, 19.483], [8.926, 9.706, 12.368], [6.534, 6.854, 18.718], [3.018, 10.117, 20.31], [9.535, 2.852, 12.77], [9.474, 8.823, 14.993], [1.154, 9.42, 20.712], [1.37, 2.139, 14.496], [2.438, 1.122, 12.562], [10.083, 0.709, 16.082]]}, "structure_after_r2SCAN": {"cell_angstrom": [10.5, 10.5, 30.0], "elements": "O O O O O O O O O O Si O O Si O Si O Si Si Si O O Si O Si Si O O O O O O O O O Si Si Si Si O O O O Si Si Si Si O O O O O O Si O Si Si Si O Si Si O O O Si O O O O O O O Hf O O Hf O O O Hf Hf O Hf O Hf Hf Hf Hf O Hf O O Hf O O O Hf Hf Hf O O O O O O O O O O O O Hf Hf O Hf Hf O O O Hf O O Hf O O O O O Hf O O O O O O Hf O O Hf O O O O Hf Pa O B O O O O O Pa O O Pa O O Pa Pa O O O Pa B O O O O O", "tags": "00000010100110011001011100111000000101111111001101010010101110101011111111121122221111221121212211222221111222121122121111112121212212212211222211111111111111111111111111", "positions_angstrom": [[5.554, 1.892, 6.473], [6.562, 4.452, 5.965], [10.26, 9.547, 7.911], [0.335, 1.472, 9.03], [4.855, 10.169, 7.838], [3.696, 0.195, 5.497], [6.661, 1.533, 13.33], [0.95, 10.071, 5.584], [0.707, 8.328, 12.617], [6.982, 8.707, 7.939], [5.445, 3.518, 6.768], [6.463, 9.27, 18.333], [5.128, 10.216, 12.354], [2.313, 3.588, 6.401], [0.058, 5.784, 8.176], [3.572, 7.216, 9.919], [-0.1, 3.676, 12.514], [0.138, 5.9, 6.562], [1.889, 1.726, 8.633], [4.958, 4.561, 14.588], [4.656, 7.613, 8.743], [2.135, 6.889, 9.306], [0.038, 6.913, 12.222], [7.929, 3.402, 9.595], [2.177, 0.62, 5.957], [10.296, 10.442, 9.239], [4.616, 2.253, 11.849], [0.323, 0.324, 13.152], [8.892, 2.077, 11.703], [8.821, 9.131, 5.88], [3.919, 3.954, 6.31], [5.776, 3.847, 8.358], [0.394, 7.495, 6.212], [2.238, 0.575, 7.566], [6.264, 9.827, 5.697], [5.121, 8.865, 11.507], [7.304, 8.705, 6.325], [3.06, 2.124, 11.515], [0.747, 6.071, 9.573], [4.709, 1.171, 15.093], [8.756, 0.562, 9.544], [6.533, 5.438, 10.561], [3.626, 8.472, 10.973], [1.148, 4.395, 11.829], [7.601, 5.665, 6.408], [6.919, 4.729, 9.162], [8.119, 1.898, 10.271], [5.102, 5.734, 15.698], [7.612, 5.646, 8.03], [4.059, 5.937, 10.813], [9.173, 5.46, 5.961], [5.766, 7.485, 12.149], [2.057, 3.175, 7.949], [10.387, 9.056, 6.368], [0.492, 9.814, 10.529], [5.102, 0.3, 6.354], [5.435, 5.923, 11.676], [5.566, 8.991, 8.704], [0.963, 4.62, 10.24], [-0.028, 9.637, 12.054], [5.782, 1.17, 12.01], [7.103, 7.134, 5.871], [5.413, 5.11, 13.07], [1.957, 2.213, 5.535], [6.143, 1.86, 14.874], [1.336, 4.87, 6.051], [6.652, 1.345, 10.69], [4.841, 4.0, 20.471], [2.484, 3.55, 11.939], [10.317, 6.914, 10.587], [2.811, 1.686, 9.972], [5.981, 9.284, 10.208], [8.024, 7.884, 18.727], [9.122, 6.649, 12.899], [6.491, 3.877, 18.532], [1.177, 6.737, 22.863], [9.892, 8.808, 18.25], [8.197, 1.245, 20.766], [8.177, 5.372, 24.339], [9.927, 4.072, 23.968], [4.68, 1.488, 22.866], [4.68, 5.369, 24.335], [3.01, 2.226, 15.763], [9.046, 5.956, 18.344], [10.014, -0.243, 20.163], [10.093, 2.439, 15.91], [6.425, 9.321, 23.965], [6.43, 4.076, 23.966], [1.11, 1.186, 20.746], [6.347, 5.317, 20.294], [6.426, 7.848, 22.573], [9.713, 1.202, 18.704], [1.176, 1.486, 22.867], [2.705, 3.261, 19.533], [1.176, 8.177, 24.388], [8.175, 0.119, 24.342], [3.074, 5.2, 20.229], [3.549, 6.944, 16.831], [9.925, 9.323, 23.966], [2.928, 2.598, 22.582], [9.927, 2.598, 22.58], [8.174, 8.178, 24.385], [4.681, 2.929, 24.392], [8.075, 4.095, 20.501], [8.152, 6.678, 20.645], [1.178, 6.014, 20.589], [2.605, 0.085, 16.098], [4.674, 0.119, 24.338], [9.927, 7.848, 22.576], [2.927, 7.85, 22.576], [6.951, 9.19, 14.211], [8.177, 6.736, 22.861], [8.251, 2.558, 19.191], [4.631, 6.454, 20.766], [4.676, 6.737, 22.861], [2.928, 4.072, 23.968], [1.441, 0.117, 18.517], [1.178, 5.368, 24.336], [3.25, 8.638, 17.991], [4.77, 2.543, 19.102], [1.285, 2.684, 16.922], [7.22, 1.064, 15.764], [9.77, 5.354, 20.22], [6.542, 1.411, 18.82], [8.178, 2.929, 24.392], [1.781, 7.5, 16.151], [9.924, 5.32, 22.38], [8.206, 9.269, 20.235], [8.177, 1.486, 22.868], [4.854, 8.335, 15.955], [1.176, 2.926, 24.396], [2.92, 0.071, 22.381], [8.738, 3.299, 17.105], [2.927, 5.321, 22.382], [9.923, 0.07, 22.383], [1.12, 2.229, 18.994], [4.677, 8.177, 24.389], [6.424, 0.071, 22.382], [6.451, -0.075, 20.238], [4.739, 1.239, 20.763], [1.174, 0.118, 24.34], [6.429, 5.321, 22.378], [6.43, 2.599, 22.579], [2.926, 9.324, 23.966], [7.745, 7.257, 14.447], [4.039, 0.541, 18.53], [1.387, 1.169, 13.398], [7.671, 7.344, 16.546], [1.217, 5.836, 12.55], [6.128, 3.47, 15.038], [3.297, 5.79, 18.335], [4.126, 2.794, 17.22], [1.04, 9.342, 16.924], [4.836, 9.146, 20.513], [3.548, 3.816, 14.597], [4.86, 10.0, 16.995], [8.095, 5.318, 15.065], [9.158, 2.419, 14.046], [8.55, -0.006, 14.286], [7.402, 5.138, 17.061], [10.287, 3.6, 19.426], [8.885, 9.639, 12.244], [6.463, 6.455, 18.58], [2.977, 9.788, 20.251], [9.451, 2.749, 12.741], [9.342, 8.662, 14.884], [1.117, 9.0, 20.546], [1.317, 2.05, 14.408], [2.414, 1.024, 12.509], [10.021, 0.508, 15.925]]}, "run_times": ["melt and quench of 2 cells with the learned potential PET-MAD, 64 runs (170 atoms): 2,174 to 5,826 s each on 4 vCPUs (AMD EPYC, Intel Xeon).", "r²SCAN relaxation, 128 runs (170 atoms): 224 to 2,794 s each on 16 vCPUs (AMD EPYC, Intel Xeon).", "HSE06 single point, 4 runs (170 atoms): 547 to 1,471 s each on 16 vCPUs (AMD EPYC, Intel Xeon)."]}